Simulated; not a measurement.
{"formula": "ScHf2Al2", "space_group": "P4/mbm", "property": "electric field gradients and quadrupole couplings", "method": {"name": "r²SCAN", "program": "dft", "known_error": "In our tests on 74 crystals, none a known magnet or with a U, 83 quadrupole couplings lay typically 10% from the measured ones, but small ones can be far off, and in four salts with nearly degenerate d orbitals Fe's Mössbauer splittings were mostly 1.6 to 3 times too large."}, "notes": ["The gradients are for atoms at rest. Vzz is the tensor's principal value of largest size. A coupling is the size of eQVzz/h, for the isotope's tabulated quadrupole moment Q (Stone, IAEA, INDC(NDS)-0833, 2021).", "Spin–orbit coupling is left out, which can move the gradients at and beside Hf. In our tests it moved some heavy elements' by next to nothing, and Bi's in Bi₂Se₃ by over half.", "The gradients are those of the magnetic state, whose order, uneven filling of the orbitals or slight distortion can give a site a gradient or an asymmetry that the structure's symmetry forbids. Where it makes a site's atoms differ, the largest is given. An NQR line leaves out the hyperfine field of that order, which would split it."], "caution": "Some of these results are doubtful; see the notes after them.", "structure": {"cell": {"a": 7.681, "c": 3.407}, "sites": [["Sc", "2a", 0, 0, 0], ["Hf", "4h", 0.1757, 0.6757, 0.5], ["Al", "4g", 0.379, 0.879, 0]], "relaxed_in": "r²SCAN", "starting_structure": "a calculated one from the Alexandria database"}, "values": {"sites": {"Sc": {"Vzz_1e21_V_per_m2": 1.22, "asymmetry": 0.0, "isotope": "45Sc", "quadrupole_coupling_size_MHz": 6.49, "highest_NQR_line_MHz": 1.39}, "Hf": {"Vzz_1e21_V_per_m2": -26.1, "asymmetry": 0.4, "isotope": "177Hf", "quadrupole_coupling_size_MHz": 2127, "highest_NQR_line_MHz": 448}, "Al": {"Vzz_1e21_V_per_m2": 1.93, "asymmetry": 0.04, "Vzz_axis": "along c", "isotope": "27Al", "quadrupole_coupling_size_MHz": 6.85, "highest_NQR_line_MHz": 2.06}}}, "ground_state": {"method": "r²SCAN", "program": "dft", "energy_above_hull_meV_per_atom": 85, "magnetic_order": "ferromagnetic", "kind_of_order_is_decided_in_this_method": false}, "notes_on_the_results": {"notes": ["By Löwdin's projections, Al's p orbital along the axis of Vzz holds 0.78 electrons, and the two across it 0.89 each on average. These counts move charge from anions to cations, so they compare only between sites with like neighbours, and to about 0.03 electron. In our tests an imbalance of under 0.2 electron followed the gradient poorly.", "At Sc and Hf, a coarser mesh of k-points may change the gradient by up to a quarter, or by 0.04 × 10²¹ V/m² where it is small.", "The remaining notes are on the crystal's structure and ground state.", "The magnetic order is undecided, since a rougher run with opposed spins, which are slight within the atomic spheres, ended near or below parallel spins and wasn't followed up. DFT often gives a metal weak moments that the real one lacks, so this one's may not be real."]}, "run_times": {"this_property": ["r²SCAN single point with electric field gradients, 2 runs (10 atoms, spin-polarised): 44 s (1,944 k-points) and 44 s (980 k-points) on 16 vCPUs.", "r²SCAN single point (10 atoms, 450 k-points, spin-polarised): 30 s on 16 vCPUs (Intel Xeon).", "Together these used 31 vCPU-minutes."]}}